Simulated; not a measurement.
{"formula": "Ba2InTaS6", "space_group": "P2_1/c", "property": "band gap under pressure", "method": {"name": "r²SCAN+rVV10, from cells of slightly less and more volume with the shape and atoms relaxed, at 0 K", "program": "dft", "known_error": "In our tests of r²SCAN on nine mostly stiff crystals without moments, the gap's dE/d ln V was on average 1.0 eV from the measured one and its dE/dP 7 meV per GPa, though a soft crystal's error per GPa can be many times that."}, "notes": ["The slopes leave out spin–orbit coupling, which can change them.", "The remaining notes are on the crystal's structure and ground state.", "The gap in r²SCAN+rVV10 is typically 20 to 30% too narrow, by our tests."], "caution": "Some of these results are doubtful; see the notes after them.", "structure": {"cell": {"a": 6.936, "b": 7.019, "c": 12.107, "beta": 124.91}, "sites": [["Ba", "4e", 0.2619, 0.0559, 0.749], ["In", "2a", 0, 0, 0], ["Ta", "2d", 0.5, 0, 0.5], ["S", "4e", 0.1921, -0.0018, 0.2591], ["S", "4e", 0.2512, 0.699, 0.0353], ["S", "4e", 0.3359, 0.2128, 0.0335]], "relaxed_in": "r²SCAN+rVV10", "starting_structure": "a calculated one from the Alexandria database"}, "values": {"gap_slope_with_pressure_meV_per_GPa": 25.5, "gap_slope_with_log_volume_eV": -1.89, "least_direct_gap_slope_with_log_volume_eV": null, "hydrostatic_bulk_modulus_GPa": 74.0}, "ground_state": {"method": "r²SCAN+rVV10", "program": "dft", "energy_above_hull_meV_per_atom": 69, "band_gap_eV": 1.23, "band_gap_with_spin_orbit_eV": 1.19, "magnetic_order": "none"}, "notes_on_the_results": {"notes": ["With 2% less and more volume (steps of 0.02 in ln V), and the shape and atoms relaxed, the pressure changes by +1.55 and −1.41 GPa, which is a bulk modulus of 74.0 GPa. Each 1% of volume changes a by 0.34%, b by 0.38% and c by 0.29%, and the angles too.", "The r²SCAN+rVV10 gap changes by +36 meV when squeezed and by −40 meV when stretched, so dE/d ln V is −1.89 eV and dE/dP is 25.5 meV per GPa.", "The least direct gap changes by +57 meV when squeezed and by −76 meV when stretched. Those make no single slope. The squeezed side alone gives a dE/d ln V of −2.84 eV and the stretched side −3.79, and neither counts as a result."]}, "run_times": {"this_property": ["r²SCAN+rVV10 relaxation in a fixed cell, 7 runs (20 atoms, 90 k-points): from 21 s (3 steps) to 64 s (4 steps) on 16 vCPUs (Intel Xeon), summing to 4.7 min.", "r²SCAN+rVV10 single point with band energies, 3 runs (20 atoms, 24 k-points, bands at 41 k-points): 13 to 29 s each on 16 vCPUs (Intel Xeon), summing to 67 s.", "Together these used 93 vCPU-minutes."]}}